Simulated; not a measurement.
{"formula": "RbTl3(SeO4)2", "space_group": "P-3m1", "property": "relaxed structure and formation energy", "method": {"name": "r²SCAN", "program": "our DFT code", "known_error": "On oxides and halides in our tests, it missed measured formation enthalpies by 0.07 eV per atom and volumes by 1% on average. Its competing phases and elements may have used any of our builds. Put on one zero, their energies agreed within 0.13 meV per atom in nine of ten, but about one magnetic run in fifty ended in another state."}, "notes": ["A learned potential took the relaxation's first steps, and DFT finished it. No distortion of lower symmetry was looked for, except any that an order of spins or orbitals brings, so the crystal may be unstable against one.", "The values with spin–orbit coupling rest on a further run, with no atom moved. All the others leave it out. In our tests on six compounds, our DFT code and VASP differed by 0.01 eV per atom on average in the coupling's effect on the formation energy.", "The hull is built from a list of measured and predicted phases of these elements, in the same method. Most of those were relaxed by a learned potential and then loosely by DFT, which in a few left the potential's cell as it was.", "Without spin–orbit coupling, which lowers free atoms of Tl, Pb, Bi and Po, the cohesive energy is too high.", "A label such as Tl1 counts that element's sites, in the structure's order.", "The formation energy is relative to bcc Rb, hcp Tl, trigonal Se and O₂ molecules.", "Our list of phases has no other structure of this formula, so none was compared.", "The gap in r²SCAN is typically 20 to 30% too narrow, by our tests.", "With spin–orbit coupling a gap in r²SCAN is usually too narrow, so it needn't be nearer the real one than the gap without."], "structure": {"cell": {"a": 6.117, "c": 8.295}, "sites": [["Rb", "1a", 0, 0, 0], ["Tl", "1b", 0, 0, 0.5], ["Tl", "2d", "1/3", "2/3", 0.199], ["Se", "2d", "1/3", "2/3", 0.6929], ["O", "2d", "1/3", "2/3", 0.4948], ["O", "6i", 0.1869, 0.8131, 0.7616]], "relaxed_in": "r²SCAN", "before_relaxation": {"source": "a calculated one from the Alexandria database", "space_group": "P-3m1", "cell": {"a": 6.268, "c": 8.498}, "sites": [["Rb", "1a", 0, 0, 0], ["Tl", "1b", 0, 0, 0.5], ["Tl", "2d", "1/3", "2/3", 0.2095], ["Se", "2d", "1/3", "2/3", 0.6973], ["O", "2d", "1/3", "2/3", 0.5008], ["O", "6i", 0.1876, 0.8124, 0.7648]]}}, "values": {"formation_energy_eV_per_atom": -1.06, "energy_above_hull_meV_per_atom": 10, "cohesive_energy_eV_per_atom": 3.54, "band_gap_eV": 3.74, "gap_is_direct": false, "least_direct_gap_eV": 3.78, "density_g_per_cm3": 6.08, "volume_Å3_per_atom": 19.2, "magnetic_order": "none", "formation_energy_with_spin_orbit_eV_per_atom": -1.018, "band_gap_with_spin_orbit_eV": 3.58, "least_direct_gap_with_spin_orbit_eV": 3.62, "dimensions_of_bonding": 3, "is_polar": false, "nearest_neighbours_Å": {"Se–O": 1.64, "Tl–O": 2.45, "Rb–O": 2.8}, "neighbours": {"Rb": "6 O at 2.80 Å [RbO₆ octahedron, angles 76 to 104°]", "Tl1": "6 O at 2.94 Å", "Tl2": "1 O at 2.45 Å [6 more O at 3.08 Å]", "Se": "4 O (1 at 1.64 and 3 at 1.65 Å) [SeO₄ tetrahedron]", "O1": "1 Se at 1.64 Å and 1 Tl at 2.45 Å (Se–O–Tl 180°)", "O2": "1 Se at 1.65 Å, 1 Rb at 2.80 Å and 1 Tl at 2.94 Å"}, "shortest_distances_of_other_pairs_Å": {"Rb–Tl": 3.9}, "lowest_mixture_of_other_formulas": [{"formula": "Tl2SeO4", "space_group": "P2_12_12_1", "share_of_atoms": 0.75, "formation_energy_eV_per_atom": -0.91, "structure_is_from": "the Materials Project"}, {"formula": "Rb2SeO4", "space_group": "Pnma", "share_of_atoms": 0.25, "formation_energy_eV_per_atom": -1.547, "structure_is_from": "the Materials Project"}], "energy_above_that_mixture_meV_per_atom": 10}, "notes_on_the_results": {"notes": ["Through its 6 O, Tl1 shares corners with 6 Se. Through its 1 O, Tl2 shares a corner with 1 Se. Through its 4 O, Se shares corners with 4 Tl. That count leaves out Rb.", "No moments survive from a start with parallel spins.", "The band gap is indirect, from H to L. The least direct gap lies at L."]}, "run_times": {"relaxation_and_ground_state": ["The learned potential PET-MAD, first guess at the structure, which DFT may not use (14 atoms): 13 s on 4 vCPUs (AMD EPYC).", "Our DFT code, r²SCAN single point, 2 runs (14 atoms, 36 k-points): 12 s and 18 s (spin-polarised) on 4 vCPUs (Intel Xeon).", "Our DFT code, r²SCAN relaxation (14 atoms, 36 k-points, 7 steps): 21 s on 4 vCPUs (Intel Xeon).", "Our DFT code, r²SCAN relaxation (14 atoms, 144 k-points, 2 steps): 8 s on 16 vCPUs (Intel Xeon).", "Our DFT code, r²SCAN single point with band energies, 3 runs (14 atoms, 36 k-points): from 17 s (bands at 33 k-points) to 31 s (bands at 47 k-points) on 4 vCPUs (Intel Xeon), summing to 69 s.", "Our DFT code, r²SCAN+SOC single point with band energies, 2 runs (14 atoms, 36 k-points): 7 s (bands at 11 k-points) and 15 s (with a search for the band edges over many further k-points) on 16 vCPUs (Intel Xeon).", "Together these used 17 vCPU-minutes."]}}